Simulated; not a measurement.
{"material": "amorphous SiO₂/largely crystalline HfO₂ with an oxide layer of 50% Ta and 50% W, at 3.6×10¹⁴ cations/cm²", "family": "thinner and thicker dipole layers between amorphous silica and largely crystalline hafnia", "design": {"dopant": "W", "codopant": "Ta", "share": 50, "cations": 4}, "added_cations_1e14_per_cm2": {"Ta": 1.81, "W": 1.81}, "method": "Learned potentials made this structure. NEP89 quenched the two films, and PET-MAD relaxed them, and then, with every mass set to 25 u, melted the middle of the stack at 5000 K, held it at 3200 K for 4.5 ps, cooled it to 1400 K in 9 ps and then to 100 K, and relaxed it. r²SCAN at 500 eV (PAW, Γ point, dipole correction) then relaxed it for up to 12 steps, towards 0.12 eV/Å. Atoms tagged 0 stayed where the potentials put them, and those tagged 2 moved as one body. The undoped stacks' and crystalline oxides' values were calculated beforehand in the DFT code, with the same PAW files. A threshold shift is the vacuum step of a blank, which is the same stack with a layer of HfO₂, less this stack's. The blank's layer has as many cations as this one. What HSE06 adds to the blank is taken from a blank with eight. No cell was tested for whether bonds still join the silica to the hafnia.", "check_against_measurements": "At this dose the method failed its check. With La, Al and Y, mean shifts from the blank were 0.165 V off, where predicting no shift gives 0.166, though the three came out in the measured order. From the stack with no layer, which wasn't the check's zero, they were 0.05 V off. The measured values were interpolated or scaled from other doses, and the other elements and quantities are unchecked at this one. Measured with Ta alone, in other stacks: about +0.1 V from a cap of unknown dose (Sato et al., VLSI Symposium 2008). No measured shift was compared for W.", "limits": "There is no silicon channel, gate metal or fixed charge, and the layer was put at the interface by hand. The potentials have no explicit long-range electrostatics. PET-MAD's energies favour large dipoles more than r²SCAN's do, so it probably exaggerates differences between layers. The slab's free faces can set its gap. The melt's height is fixed by an assumed volume for each oxide, which the added thickness mostly repeats.", "note": "This is one small glass. Its step scatters from glass to glass by 0.6 to 1.2 V, depending on the layer, so only the mean of many is a prediction. A state's shares are as the DFT code divides it among the atoms, and another division would give other shares.", "zero_of_the_shifts": "The blank only adds HfO₂ to HfO₂, which should shift nothing, yet its vacuum step lies 0.21 ± 0.05 V from that of the stack with no layer, for an unknown cause. So the zero of these shifts is unsure by about that much, and those from the blank were mostly more negative than the measured ones. This layer's mean shift is negative from the blank and positive from the stack with no layer, so the calculation doesn't show which way it moves a threshold.", "threshold_shift_of_all_cells_V": {"mean": -0.165, "standard_error": 0.078, "cells": 126, "mean_from_the_stack_with_no_layer": 0.047}, "r2SCAN": {"vacuum_step_hafnia_less_silica_eV": -1.03, "slab_gap_eV": 3.234, "highest_filled_state_shares": {"O": 0.96, "Si": 0.0, "Hf": 0.04, "Ta": 0.0, "W": 0.0}, "lowest_empty_state_shares": {"O": 0.4, "Si": 0.01, "Hf": 0.04, "Ta": 0.0, "W": 0.54}, "threshold_shift_V": -0.159, "largest_force_left_eV_per_angstrom": 0.069, "dopants": {"Ta": {"effective_coordination_number": 4.83, "oxygen_bond_angstrom": 1.919, "share_of_its_oxygens_on_Si": 0.44, "share_of_its_oxygens_on_Hf": 0.44}, "W": {"effective_coordination_number": 4.15, "oxygen_bond_angstrom": 1.832, "share_of_its_oxygens_on_Si": 0.1, "share_of_its_oxygens_on_Hf": 0.7}}, "Si_O_Si_bridges": 45, "oxygens_on_one_Si": 6, "O_O_bonds": 0}, "structure_from_the_learned_potentials": {"cell_angstrom": [10.5, 10.5, 29.0], "elements": "O O Si O O O O O O O Si O O O Si Si O O Si Si O O Si Si O O Si O Si Si O Si Si Si Si Si O Si Si O Si O Si O O O O O Si O O O O O O Si O O O O O O O Si O O Si O O O O O O Hf Hf Hf O O O Hf O O O O O Hf O O O Hf Hf Hf O O O Hf O O O O O Hf O O O O O O O Hf O O O O Hf O Hf O O Hf Hf O O O Hf O O O O O Hf O Hf Hf Hf Hf O Hf O O O Hf O Hf O O Ta O O W O W O Ta O O O O O", "tags": "101000101101001011110110100000111000111111111010111100001000001000010111221122212111221111121222212112122121221211111212211122222221111211122221111111111111111", "positions_angstrom": [[8.286, 8.76, 10.228], [10.096, 2.97, 6.34], [0.922, 9.618, 11.497], [10.276, 7.886, 8.463], [8.275, 9.634, 7.819], [0.673, 5.413, 7.581], [8.223, 4.45, 10.772], [6.567, 9.819, 5.674], [1.032, 6.356, 9.989], [0.505, 0.517, 12.278], [7.968, 6.648, 6.688], [6.13, 6.218, 13.732], [10.433, 0.871, 7.884], [6.603, 4.826, 8.681], [6.229, 7.158, 12.403], [10.237, 1.318, 6.329], [3.754, 3.841, 13.09], [8.954, 2.165, 13.352], [9.521, 1.217, 12.157], [1.777, 5.237, 10.858], [8.426, 7.992, 5.833], [3.937, 2.05, 11.366], [4.897, 3.132, 12.139], [3.906, 7.888, 8.239], [4.794, 7.912, 12.254], [9.047, 0.356, 5.705], [1.273, 0.52, 8.715], [5.052, 3.951, 6.859], [8.095, 9.594, 6.207], [8.754, 8.41, 8.771], [5.549, 4.058, 10.995], [3.435, 7.802, 11.373], [3.2, 2.594, 10.011], [2.573, 0.771, 6.175], [4.541, 2.48, 7.31], [5.128, 10.182, 6.34], [2.34, 8.928, 11.862], [7.528, 2.698, 13.902], [8.62, 8.946, 11.781], [7.576, 8.063, 12.616], [6.733, 4.942, 10.314], [4.358, 7.932, 16.019], [2.846, 3.479, 14.394], [2.759, 4.149, 10.176], [2.79, 6.285, 11.649], [2.347, 10.496, 7.611], [6.196, 2.59, 12.949], [4.578, 6.407, 8.09], [9.616, 3.696, 10.387], [0.417, 4.33, 11.219], [6.491, 6.394, 10.982], [9.521, 2.141, 10.834], [7.896, 7.128, 8.258], [5.435, 1.147, 7.022], [3.135, 2.264, 6.514], [9.962, 4.317, 7.302], [8.435, 0.019, 12.103], [4.354, 2.448, 8.916], [2.32, 7.533, 8.0], [6.473, 6.124, 6.331], [8.878, 5.3, 6.578], [1.109, 0.936, 5.494], [3.91, 8.213, 9.846], [0.96, 6.769, 8.475], [9.624, 3.639, 8.749], [4.681, 8.892, 7.225], [5.628, 5.337, 7.482], [1.89, 1.783, 9.533], [3.78, 10.468, 5.416], [10.211, 8.591, 11.914], [7.036, 7.361, 16.081], [0.922, 9.949, 9.891], [5.879, 5.655, 21.574], [7.134, 2.153, 23.155], [8.816, 3.811, 18.138], [6.08, 2.26, 19.495], [8.602, 5.657, 21.76], [5.88, 2.154, 21.573], [5.842, 0.404, 23.53], [0.71, 5.595, 16.19], [5.84, 7.41, 23.529], [2.041, 0.551, 19.572], [2.014, 1.545, 17.07], [1.993, 6.191, 17.53], [0.587, 3.906, 23.522], [9.718, 7.406, 22.048], [2.177, 4.806, 14.985], [9.968, 0.342, 19.883], [7.836, 4.242, 14.354], [3.542, 0.294, 18.228], [8.719, 0.37, 18.222], [7.136, 9.152, 23.155], [7.869, 5.252, 16.978], [3.354, 2.156, 21.769], [5.882, 9.151, 21.572], [9.717, 3.906, 22.047], [0.588, 0.405, 23.522], [10.12, 7.416, 19.922], [8.604, 9.155, 21.761], [7.301, 0.314, 19.641], [7.318, 7.284, 19.088], [4.466, 7.408, 22.06], [9.939, 7.021, 15.853], [8.284, 7.404, 23.578], [3.029, 3.906, 23.582], [4.813, 7.409, 19.97], [5.841, 3.908, 23.53], [4.861, 3.888, 20.0], [8.281, 3.906, 23.574], [1.879, 9.154, 23.155], [10.043, 5.596, 18.016], [0.587, 7.406, 23.522], [2.338, 9.179, 17.907], [10.099, 2.049, 17.947], [5.928, 5.613, 19.444], [7.363, 9.413, 17.404], [0.939, 2.254, 19.542], [0.63, 5.65, 21.566], [4.735, 0.492, 19.896], [1.88, 5.653, 23.154], [7.136, 5.656, 23.155], [2.159, 7.398, 19.72], [9.847, 9.099, 17.949], [4.973, 0.275, 16.343], [9.717, 0.406, 22.049], [3.352, 9.158, 21.769], [3.028, 0.406, 23.584], [3.352, 5.657, 21.768], [0.627, 2.154, 21.567], [8.283, 0.404, 23.577], [4.468, 0.406, 22.06], [7.48, 2.116, 17.813], [8.709, 7.409, 17.431], [0.838, 9.082, 19.416], [6.3, 9.011, 19.518], [4.468, 3.908, 22.058], [4.73, 2.206, 17.951], [3.554, 7.414, 18.143], [4.883, 5.943, 17.853], [0.629, 9.151, 21.567], [8.6, 2.155, 21.761], [1.881, 2.155, 23.154], [3.026, 7.406, 23.582], [0.98, 5.753, 19.486], [7.283, 4.052, 19.402], [1.892, 3.923, 19.324], [6.776, 5.442, 15.382], [10.3, 3.708, 16.157], [9.882, 3.783, 19.906], [5.818, 8.949, 16.082], [6.16, 9.411, 14.486], [0.62, 2.011, 16.029], [5.602, 4.143, 15.909], [5.412, 2.163, 16.168], [10.058, 0.689, 15.735], [7.046, 1.864, 15.209], [3.866, 2.462, 15.183], [1.516, 2.414, 14.442], [4.882, 9.117, 18.135]]}, "structure_after_r2SCAN": {"cell_angstrom": [10.5, 10.5, 29.0], "elements": "O O Si O O O O O O O Si O O O Si Si O O Si Si O O Si Si O O Si O Si Si O Si Si Si Si Si O Si Si O Si O Si O O O O O Si O O O O O O Si O O O O O O O Si O O Si O O O O O O Hf Hf Hf O O O Hf O O O O O Hf O O O Hf Hf Hf O O O Hf O O O O O Hf O O O O O O O Hf O O O O Hf O Hf O O Hf Hf O O O Hf O O O O O Hf O Hf Hf Hf Hf O Hf O O O Hf O Hf O O Ta O O W O W O Ta O O O O O", "tags": "101000101101001011110110100000111000111111111010111100001000001000010111221122212111221111121222212112122121221211111212211122222221111211122221111111111111111", "positions_angstrom": [[8.312, 8.775, 10.23], [10.096, 2.97, 6.34], [0.968, 9.596, 11.485], [10.276, 7.886, 8.463], [8.275, 9.634, 7.819], [0.673, 5.413, 7.581], [8.243, 4.412, 10.772], [6.567, 9.819, 5.674], [1.061, 6.348, 9.985], [0.587, 0.503, 12.265], [7.968, 6.648, 6.688], [6.251, 6.252, 13.796], [10.433, 0.871, 7.884], [6.603, 4.826, 8.681], [6.285, 7.143, 12.432], [10.237, 1.318, 6.329], [3.943, 3.814, 13.145], [9.104, 2.188, 13.328], [9.611, 1.212, 12.137], [1.79, 5.227, 10.862], [8.426, 7.992, 5.833], [4.0, 2.041, 11.379], [5.014, 3.09, 12.139], [3.906, 7.888, 8.239], [4.831, 7.864, 12.27], [9.047, 0.356, 5.705], [1.273, 0.52, 8.715], [5.052, 3.951, 6.859], [8.095, 9.594, 6.207], [8.754, 8.41, 8.771], [5.59, 4.035, 10.978], [3.473, 7.772, 11.382], [3.225, 2.575, 10.038], [2.573, 0.771, 6.175], [4.541, 2.48, 7.31], [5.128, 10.182, 6.34], [2.381, 8.903, 11.858], [7.683, 2.741, 13.871], [8.663, 8.956, 11.78], [7.608, 8.088, 12.612], [6.765, 4.927, 10.312], [4.658, 8.066, 16.101], [3.123, 3.521, 14.507], [2.771, 4.126, 10.207], [2.804, 6.265, 11.662], [2.347, 10.496, 7.611], [6.356, 2.578, 12.916], [4.578, 6.407, 8.09], [9.641, 3.678, 10.383], [0.423, 4.336, 11.219], [6.548, 6.366, 11.018], [9.59, 2.113, 10.799], [7.896, 7.128, 8.258], [5.435, 1.147, 7.022], [3.135, 2.264, 6.514], [9.962, 4.317, 7.302], [8.509, 0.03, 12.104], [4.354, 2.448, 8.916], [2.32, 7.533, 8.0], [6.473, 6.124, 6.331], [8.878, 5.3, 6.578], [1.109, 0.936, 5.494], [3.931, 8.189, 9.852], [0.96, 6.769, 8.475], [9.624, 3.639, 8.749], [4.681, 8.892, 7.225], [5.628, 5.337, 7.482], [1.913, 1.764, 9.551], [3.78, 10.468, 5.416], [10.25, 8.582, 11.909], [7.323, 7.451, 16.072], [0.946, 9.927, 9.879], [6.39, 5.748, 21.676], [7.645, 2.246, 23.257], [9.234, 3.954, 18.2], [6.511, 2.364, 19.573], [9.114, 5.75, 21.863], [6.391, 2.247, 21.675], [6.353, 0.498, 23.632], [1.054, 5.732, 16.268], [6.352, 7.503, 23.632], [2.522, 0.688, 19.718], [2.326, 1.642, 17.214], [2.352, 6.323, 17.594], [1.098, 3.999, 23.624], [10.23, 7.499, 22.15], [2.483, 4.864, 15.08], [10.443, 0.429, 19.94], [8.0, 4.292, 14.297], [3.962, 0.38, 18.367], [9.149, 0.452, 18.254], [7.648, 9.245, 23.257], [8.273, 5.345, 16.918], [3.866, 2.25, 21.872], [6.394, 9.244, 21.674], [10.228, 3.999, 22.149], [1.099, 0.498, 23.625], [10.582, 7.51, 20.059], [9.115, 9.248, 21.864], [7.77, 0.385, 19.685], [7.731, 7.378, 19.107], [4.978, 7.502, 22.162], [10.291, 7.147, 15.87], [8.795, 7.497, 23.68], [3.54, 3.999, 23.684], [5.269, 7.52, 20.074], [6.352, 4.001, 23.632], [5.327, 3.984, 20.097], [8.793, 3.999, 23.676], [2.39, 9.248, 23.257], [10.398, 5.742, 18.085], [1.098, 7.499, 23.625], [2.723, 9.284, 18.043], [10.448, 2.178, 18.07], [6.348, 5.732, 19.543], [7.748, 9.505, 17.383], [1.369, 2.351, 19.624], [1.141, 5.743, 21.668], [5.237, 0.532, 19.993], [2.392, 5.746, 23.256], [7.647, 5.749, 23.257], [2.599, 7.451, 19.822], [10.204, 9.156, 18.056], [5.291, 0.373, 16.456], [10.229, 0.5, 22.151], [3.863, 9.251, 21.872], [3.539, 0.499, 23.687], [3.864, 5.75, 21.87], [1.138, 2.247, 21.67], [8.795, 0.497, 23.679], [4.979, 0.5, 22.163], [7.824, 2.222, 17.852], [9.012, 7.546, 17.383], [1.231, 9.162, 19.523], [6.717, 9.12, 19.599], [4.98, 4.001, 22.16], [5.084, 2.283, 18.103], [3.938, 7.503, 18.246], [5.276, 6.049, 17.958], [1.14, 9.244, 21.67], [9.111, 2.248, 21.863], [2.392, 2.248, 23.256], [3.538, 7.499, 23.685], [1.373, 5.835, 19.562], [7.709, 4.186, 19.434], [2.312, 4.022, 19.366], [7.058, 5.513, 15.414], [10.666, 3.813, 16.277], [10.33, 3.924, 19.989], [6.13, 9.062, 16.128], [6.389, 9.536, 14.522], [0.933, 2.095, 16.172], [5.934, 4.236, 16.072], [5.738, 2.268, 16.299], [10.312, 0.791, 15.943], [7.27, 1.935, 15.214], [4.176, 2.589, 15.343], [1.818, 2.441, 14.567], [5.288, 9.191, 18.215]]}, "run_times": ["melt and quench of 2 cells with the learned potential PET-MAD, 64 runs (159 atoms): 2,509 to 5,052 s each on 4 vCPUs (AMD EPYC, Intel Xeon).", "r²SCAN relaxation, 128 runs (159 atoms): 104 to 680 s each on 16 vCPUs (AMD EPYC, Intel Xeon).", "HSE06 single point, 4 runs (159 atoms): 399 to 726 s each on 16 vCPUs (AMD EPYC)."]}